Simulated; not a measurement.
{"formula": "Ba2CrNbS6", "space_group": "C2/m", "property": "phonon spectrum", "method": {"name": "harmonic phonons by finite displacements in r²SCAN", "program": "Our DFT code for the forces and phonopy 4.13 for the interpolation, with our own scripts for the force constants and sums", "known_error": "In our tests of r²SCAN, 11 of 136 crystals with a measured structure had an imaginary mode, and in 7 crystals whose lowest mode was at 20i to 73i cm⁻¹, VASP's lay within 9 cm⁻¹ of it."}, "notes": ["The force constants are from frozen waves at 6 distinct wavevectors, on a superlattice that is at least 13 Å across.", "The LO–TO splitting is from Born charges and ε∞ found by perturbation theory in our DFT code with PBEsol+U, on the crystal as relaxed in PBEsol+U, with a U of 2.8 eV on Cr, so the longitudinal modes and the highest frequency are less sure than the rest.", "The zone's boundary is listed only where a wave doubles the cell.", "The dispersion's lines are in the reciprocal axes of the conventional cell, and run from Γ up to the wave that doubles the primitive cell. A point with * is interpolated, which is least sure for the lowest branches, and can make a real mode imaginary. At ζ = 0 the longitudinal modes have their shift for that direction.", "A negative frequency is an imaginary one.", "Wavevectors q are in the reciprocal axes of the conventional cell.", "The remaining notes are on the crystal's structure and ground state.", "r²SCAN can choose the wrong magnetic order, or give one to a crystal that really has none."], "caution": "Some of these results are doubtful; see the notes after them.", "structure": {"cell": {"a": 11.84, "b": 6.819, "c": 12.382, "beta": 112.58}, "sites": [["Ba", "4i", 0.1276, 0, 0.3667], ["Ba", "4i", 0.2868, 0, 0.8772], ["Cr", "4i", 0.4266, 0, 0.2432], ["Nb", "2a", 0, 0, 0], ["Nb", "2d", 0, 0.5, 0.5], ["S", "4i", 0.222, 0, 0.1001], ["S", "4i", 0.3671, 0, 0.6106], ["S", "8j", 0.0147, 0.2516, 0.8652], ["S", "8j", 0.1226, 0.257, 0.6425]], "relaxed_in": "r²SCAN", "starting_structure": "a calculated one from the Alexandria database"}, "values": {"has_imaginary_modes": true, "most_imaginary_frequency_cm-1": -20, "most_imaginary_at": "q = (0, 0, 1/2)", "highest_frequency_cm-1": 424, "optical_frequencies_at_gamma_cm-1": [15, 20, 35, 45, 50, 54, 58, 62, 68, 69, 70, 74, 79, 81, 83, 91, 95, 105, 111, 112, 116, 118, 127, 133, 138, 138, 146, 150, 156, 174, 191, 191, 193, 205, 210, 212, 215, 226, 237, 242, 243, 248, 252, 267, 290, 299, 303, 304, 310, 311, 313, 315, 316, 350, 380, 388, 424], "frequencies_at_zone_boundary_cm-1": {"q = (0, 0, 1/2)": [-20, 16, 21, 22, 28, 40, 48, 56, 57, 65, 68, 68, 72, 74, 74, 83, 84, 85, 86, 90, 92, 103, 111, 113, 121, 122, 129, 133, 135, 145, 160, 175, 183, 197, 199, 210, 210, 214, 219, 223, 231, 239, 245, 245, 246, 254, 290, 299, 301, 303, 305, 306, 311, 313, 317, 318, 374, 379, 396, 424], "q = (1, 0, 1/2)": [4, 38, 41, 46, 46, 48, 50, 52, 59, 65, 68, 80, 80, 84, 91, 92, 97, 98, 101, 106, 118, 119, 124, 130, 134, 142, 144, 152, 154, 165, 171, 175, 182, 185, 188, 201, 208, 209, 218, 222, 230, 231, 241, 246, 246, 248, 261, 283, 288, 300, 302, 316, 316, 325, 332, 351, 366, 371, 378, 414], "q = (1/2, 1/2, 0)": [16, 31, 36, 47, 49, 53, 55, 56, 59, 61, 70, 72, 81, 83, 92, 93, 98, 104, 107, 108, 118, 127, 133, 136, 138, 142, 145, 147, 152, 163, 175, 176, 179, 182, 191, 198, 207, 213, 214, 222, 224, 229, 244, 246, 248, 251, 255, 283, 295, 301, 308, 313, 319, 327, 338, 350, 363, 365, 378, 414], "q = (1/2, 1/2, 1/2)": [23, 32, 39, 44, 46, 50, 52, 55, 57, 65, 70, 71, 78, 86, 90, 97, 98, 98, 105, 108, 126, 127, 130, 137, 138, 141, 145, 147, 150, 154, 164, 179, 185, 192, 194, 198, 205, 209, 210, 214, 216, 226, 242, 245, 248, 253, 258, 288, 295, 300, 311, 312, 317, 328, 338, 348, 360, 372, 373, 413], "q = (1, 0, 0)": [25, 29, 37, 43, 46, 50, 51, 56, 58, 64, 70, 73, 76, 86, 90, 94, 96, 98, 99, 102, 120, 120, 131, 132, 134, 135, 141, 150, 158, 161, 164, 177, 178, 188, 189, 199, 200, 207, 215, 222, 224, 229, 241, 246, 247, 249, 264, 287, 289, 301, 303, 314, 316, 325, 332, 351, 365, 373, 376, 414]}, "dispersion_cm-1": {"(ζ, 0, 0)": {"ζ = 0": [0, 0, 0, 15, 21, 35, 45, 50, 54, 58, 63, 68, 69, 71, 74, 80, 81, 83, 91, 96, 105, 111, 112, 116, 118, 128, 133, 138, 142, 150, 156, 173, 191, 191, 193, 201, 207, 210, 212, 215, 226, 240, 242, 243, 248, 252, 268, 290, 299, 303, 304, 311, 313, 315, 316, 341, 364, 380, 389, 424], "ζ = 1/2*": [16, 32, 37, 42, 44, 46, 49, 56, 59, 62, 67, 69, 72, 80, 82, 85, 88, 90, 95, 104, 104, 117, 121, 122, 130, 134, 145, 147, 149, 158, 159, 172, 182, 187, 194, 199, 207, 209, 212, 221, 228, 232, 240, 245, 249, 249, 269, 290, 291, 301, 307, 314, 316, 317, 325, 343, 369, 377, 382, 420], "ζ = 1": [25, 29, 37, 43, 46, 50, 51, 56, 58, 64, 70, 73, 76, 86, 90, 94, 96, 98, 99, 102, 120, 120, 131, 132, 134, 135, 141, 150, 158, 161, 164, 177, 178, 188, 189, 199, 200, 207, 215, 222, 224, 229, 241, 246, 247, 249, 264, 287, 289, 301, 303, 314, 316, 325, 332, 351, 365, 373, 376, 414]}, "(0, ζ, 0)": {"ζ = 0": [0, 0, 0, 15, 20, 35, 45, 51, 56, 58, 62, 68, 70, 72, 74, 79, 81, 86, 91, 95, 105, 111, 112, 116, 119, 127, 133, 138, 146, 150, 152, 174, 189, 191, 193, 200, 205, 210, 212, 215, 226, 237, 242, 243, 251, 252, 267, 299, 301, 303, 304, 310, 311, 315, 316, 350, 352, 380, 388, 424], "ζ = 1/12*": [-3, 4, 18, 19, 23, 41, 42, 53, 55, 61, 61, 68, 70, 72, 76, 80, 81, 87, 93, 95, 106, 112, 114, 117, 120, 128, 134, 138, 146, 150, 152, 174, 187, 192, 193, 201, 205, 210, 212, 215, 226, 236, 243, 243, 251, 252, 266, 297, 298, 304, 308, 311, 311, 316, 316, 350, 353, 380, 387, 423], "ζ = 1/2*": [24, 31, 35, 46, 49, 50, 56, 58, 60, 64, 68, 71, 80, 90, 91, 95, 97, 105, 108, 109, 116, 121, 133, 135, 141, 142, 146, 153, 154, 158, 160, 167, 179, 185, 193, 197, 209, 209, 217, 218, 224, 227, 243, 247, 248, 251, 253, 284, 294, 307, 309, 312, 313, 326, 341, 343, 365, 369, 374, 413], "ζ = 1": [25, 29, 37, 43, 46, 50, 51, 56, 58, 64, 70, 73, 76, 86, 90, 94, 96, 98, 99, 102, 120, 120, 131, 132, 134, 135, 141, 150, 158, 161, 164, 177, 178, 188, 189, 199, 200, 207, 215, 222, 224, 229, 241, 246, 247, 249, 264, 287, 289, 301, 303, 314, 316, 325, 332, 351, 365, 373, 376, 414]}, "(0, 0, ζ)": {"ζ = 0": [0, 0, 0, 15, 21, 35, 45, 50, 54, 58, 62, 68, 69, 70, 74, 80, 81, 83, 91, 96, 105, 111, 112, 116, 118, 127, 133, 138, 143, 147, 156, 173, 191, 191, 193, 204, 210, 212, 215, 226, 227, 242, 243, 243, 248, 255, 290, 295, 299, 303, 305, 310, 311, 313, 315, 316, 370, 380, 392, 424], "ζ = 1/4*": [-8, 13, 14, 22, 24, 36, 44, 54, 55, 63, 65, 67, 70, 74, 74, 77, 81, 82, 91, 95, 98, 105, 113, 120, 120, 126, 131, 135, 136, 144, 158, 174, 186, 196, 201, 202, 210, 213, 217, 225, 229, 242, 243, 244, 247, 254, 290, 298, 299, 304, 305, 308, 312, 312, 316, 318, 372, 379, 394, 424], "ζ = 1/2": [-20, 16, 21, 22, 28, 40, 48, 56, 57, 65, 68, 68, 72, 74, 74, 83, 84, 85, 86, 90, 92, 103, 111, 113, 121, 122, 129, 133, 135, 145, 160, 175, 183, 197, 199, 210, 210, 214, 219, 223, 231, 239, 245, 245, 246, 254, 290, 299, 301, 303, 305, 306, 311, 313, 317, 318, 374, 379, 396, 424]}}, "density_of_states": {"bin_width_cm-1": 25, "percent_of_modes": [1, 8, 11, 10, 8, 9, 6, 6, 9, 7, 3, 4, 7, 4, 3, 2, 2], "percent_imaginary": 0.1}, "mean_frequency_cm-1": null, "zero_point_energy_meV_per_atom": null, "vibrational_entropy_J_per_K_mol_atoms": null, "isochoric_heat_capacity_J_per_K_mol_atoms": null}, "ground_state": {"method": "r²SCAN", "program": "our DFT code", "energy_above_hull_meV_per_atom": 24, "magnetic_order": "antiferromagnetic"}, "notes_on_the_results": {"notes": ["There are imaginary modes at 1 of the 6 wavevectors that were calculated. The lowest calculated mode is 20i cm⁻¹ at q = (0, 0, 1/2). It has 96% of its kinetic energy on S. S moves furthest. So the crystal would probably distort at 0 K, unless zero-point motion prevents it. Heat can make such a structure stable, which harmonic phonons can't show.", "The optical frequencies at Γ are without the shift of the longitudinal modes, which takes none above the highest.", "The sums over the modes don't count as values, since they need every mode to be real. With every imaginary mode taken as a real one of the same size, the sums over the zone give a mean frequency of 178 cm⁻¹, a zero-point energy of 33.1 meV per atom, and at 298 K an entropy of 35.2 and a heat capacity of 23.1 J/(K·mol of atoms). The lowest gap in the spectrum runs from 396 to 411 cm⁻¹.", "The forces are those of its calculated antiferromagnetic order at 0 K.", "The remaining notes are on the crystal's structure and ground state.", "The crystal's relaxation began in space group R-3m with 20 atoms in the primitive cell, and didn't keep that symmetry.", "Without a U, the gap in r²SCAN of a compound with moments on an open d shell can be several times too narrow."]}, "run_times": {"this_property": ["Our DFT code, r²SCAN single point, 161 runs (spin-polarised): from 68 s (40 atoms, 60 k-points) to 5.7 min (80 atoms, 30 k-points) on 16 vCPUs (AMD EPYC), summing to 9.4 h.", "Our DFT code, PBEsol+U single point, 2 runs (40 atoms, spin-polarised): 15 s (12 k-points) and 29 s (48 k-points) on 16 vCPUs (AMD EPYC).", "Our DFT code, PBEsol+U relaxation (40 atoms, 24 k-points, spin-polarised, 6 steps): 46 s on 16 vCPUs (AMD EPYC).", "Our DFT code, PBEsol+U single point with band energies, 3 runs (40 atoms, 48 k-points, spin-polarised): from 38 s (bands at 11 k-points) to 78 s (bands at 42 k-points) on 16 vCPUs (AMD EPYC), summing to 2.9 min.", "Our DFT code, PBEsol+U DFPT permittivity and Born charges with their ground state (40 atoms, 48 k-points, 162-point k-mesh for the density and further k-points of its own for the field's response, spin-polarised): 24 min on 32 vCPUs (Intel Xeon).", "phonopy, phonon spectrum and thermal properties from given force constants (20 atoms): 6 s on 4 vCPUs (AMD EPYC).", "phonopy, phonon density of states from given force constants (20 atoms): 3 s on 4 vCPUs (AMD EPYC).", "phonopy, phonon dispersion from given force constants (20 atoms): 2 s on 4 vCPUs (AMD EPYC).", "Together these used 164 vCPU-hours."]}}